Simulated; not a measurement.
{"formula": "PtGe", "space_group": "Pnma", "property": "Seebeck coefficient against doping and temperature", "of": {"carriers": "electrons"}, "method": {"name": "Boltzmann equation at a constant relaxation time, on r²SCAN's bands with spin–orbit coupling", "program": "The DFT code and BoltzTraP2 26.3.1", "known_error": "In our tests on six undoped semimetals at 300 K, it had the wrong sign in four, and missed the measured coefficients by 9 to 177 μV/K. In later tests with the DFT code on ScAs and WSi₂, whose bands overlap by over 1 eV, it had the right signs, and missed their small coefficients by up to 7 μV/K. Our only test on a doped crystal whose bands overlap by over 0.1 eV in r²SCAN was Cu₃SbSe₄, which is really a semiconductor, and there it missed measured coefficients by up to 340 μV/K."}, "notes": ["Each mass is that of one parabolic band with as many electrons and the same conductivity or Seebeck coefficient. Those are of the electrons alone, and count the undoped crystal's own among them.", "The values without an axis are for grains of all orientations side by side.", "While one sign of carrier conducts, the coefficient depends on how the relaxation time changes with energy, and not on its length. The second set of values has scattering in proportion to the density of states, which in doped crystals missed measurements by more, nearly always falling short, and sometimes had the wrong sign. Among undoped semimetals it had the measured sign in CoSi, NbP, NbAs, TaAs and ScAs, but on r²SCAN's bands not in Fe₂VAl.", "Doping only moves the Fermi level in the static crystal's bands, which is crude at 10²¹ per cm³. Phonon drag and polarons are left out, and whether the crystal can be so doped or so heated isn't calculated."], "caution": "Some of these results are doubtful; see the notes after them.", "values": {"seebeck_coefficient_microvolt_per_K": null}, "structure": {"cell": {"a": 5.777, "b": 3.712, "c": 6.125}, "sites": [["Pt", "4c", 0.003, 0.25, 0.1935], ["Ge", "4c", 0.3131, 0.25, 0.9129]], "relaxed_in": "r²SCAN", "starting_structure": "a measured one from the Crystallography Open Database"}, "ground_state": {"method": "r²SCAN", "program": "dft", "energy_above_hull_meV_per_atom": 0, "magnetic_order": "none"}, "notes_on_the_results": {"notes": ["The interpolation misses further points by about 20 meV, which is more than our check allows. So the figures are only a guide, and aren't counted as this crystal's values.", "The undoped crystal's own electrons and holes change the coefficient by 10 μV/K or more up to 10²¹ per cm³ at 300 K, up to 10²¹ at 600 K and up to 10²¹ at 900 K, and the second set's often at heavier doping and lower temperature too. Those values hang on the overlap, and on giving electrons and holes the same relaxation time.", "The bands have an overlap of 1.74 eV, against an overlap of 1.60 eV without spin–orbit coupling. A narrow gap or an overlap can change much with the method, and these results with it.", "Within 0.3 eV of their bottom, the conduction bands have minima at a point near k = (0.03, 0.39, 0.07) (4 valleys). Here k is in the reciprocal axes of the conventional cell. Valleys with a barrier of under 15 meV between them count as one.", "BoltzTraP2 interpolated the bands from 833 k-points that symmetry leaves distinct, and misses further points in and around the overlap by about 20 meV.", "If the real crystal has a gap, even HSE06 may leave it too narrow or closed, since the structure was relaxed without one, which can move the bonds that set it.", "The undoped values hang on the overlap, and the coefficient above all on the assumption that electrons and holes have the same relaxation time.", "The highest power factor is sought among the dopings of 10¹⁷ to 10²¹ per cm³ that give the coefficient the carriers' own sign, and leave the Fermi level within 0.5 eV of the overlap. At 300, 600 and 900 K it is still rising at one of those limits. At 300, 600 and 900 K its coefficient is under 100 μV/K in size, so the carriers' own conduction of heat would leave a poor thermoelectric."]}, "run_times": {"this_property": ["r²SCAN+SOC single point with band energies, 4 runs (8 atoms, 400 k-points): from 22 s (bands at 63 k-points) to 46 s (bands at 262 k-points) on 16 vCPUs (AMD EPYC), summing to 2.4 min.", "BoltzTraP2, band interpolation and Boltzmann transport (8 atoms, 10 bands, 833 irreducible k-points): 28 s on 4 vCPUs (Intel Xeon).", "BoltzTraP2, band interpolation and search for valleys (8 atoms, 10 bands, 833 irreducible k-points): 24 s on 4 vCPUs (Intel Xeon).", "Together these used 41 vCPU-minutes."]}}